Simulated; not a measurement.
{"fragment": "CH3CH(CH3)CH3", "formula": "C4H10", "face": "IrAl(110)", "about": "Part of a network of reactions for the thermal atomic layer deposition of IrAl on itself. The slab was cut from the crystal at rev-vdW-DF2's lattice (a = 3.006 Å), and is 6.5 Å thick, with its lowest 50% of atoms held and Al and Ir outermost. In rev-vdW-DF2 it had the lowest surface energy, by only 1 to 3%, of 8 endings of 5 low-index faces that aren't polar, each in its smallest cell, at chemical potentials midway between those of the film's equilibria with its two neighbouring solids. In rev-vdW-DF2's tests of this slab with Cl, CO and an adatom, a finer k-mesh than the energies' moved an energy of adsorption by up to 0.04 eV (2.2%), a wider cell (where the site was the same) by 0.02 eV (1.0%), and more held layers by 0.08 eV (4.1%), where the percentages are of those energies' mean size.", "method": "Plane-wave PAW DFT. rev-vdW-DF2 made the structures and vibrations, from starts that learned potentials proposed, and r²SCAN+rVV10, optB88-vdW and RPBE are single points on those structures. optB88-vdW is close kin to rev-vdW-DF2, so their agreement shows little, and RPBE has no dispersion, so it binds large fragments too weakly. A star marks what is adsorbed. Each fragment is alone in its cell on a clean face, where a film that grows is crowded and rough. Energies are electronic, with no zero-point energy unless they say so. The slab is Al32Ir32, with its lowest 32 atoms held, in a cell of 1.02 nm² by 25 Å, with a dipole correction. Its k-mesh is 2×2 shifted for structures and 3×3 for energies, which are extrapolated from a Gaussian smearing of 0.2 eV. Each energy had a search for lower electronic states. rev-vdW-DF2's also tested for a magnet, and the other methods have spin only where it found one. Free molecules and solids were relaxed in rev-vdW-DF2 too, in cells and meshes of their own, and each method has one cutoff for them and the slab. Atoms count as bonded within 1.22 times the sum of their covalent radii plus 0.1 Å, and hollows of different stacking aren't told apart. Wavenumbers are with the slab held still, so by the reduced mass the stretch of a bond to one of its atoms is too low, by up to about half where that atom is much the lighter.", "search": "The learned potential PET-MAD relaxed 112 starts, which were made by docking it at random sites. It then tried 64 changes to the lowest. Another learned potential relaxed 144 more starts. DFT relaxed 4 of the proposed structures.", "known_errors": ["Against 9 binding energies of H, O and small molecules on Ru, Rh and Ir, derived from measurements, the mean absolute error was 0.33 eV (29% of the mean size) in rev-vdW-DF2, 0.49 (43%) in r²SCAN+rVV10, 0.33 (29%) in optB88-vdW and 0.29 (25%) in RPBE. In rev-vdW-DF2, all of them were too strong. RPBE's error is mostly that of NH₃ and two alkanes, which it binds too weakly or not at all. In rev-vdW-DF2, 7 differences between them of over 0.2 eV (0.61 on average) were 25% off, and 100% had the right sign. So rev-vdW-DF2 missed our pass mark (0.2 eV and 25%, with differences under 50% off and 85% right in sign). Trends between faces are barely tested. No measured case had a halogen, a precursor or a large ligand, or was on Mo or a compound.", "A random 75 early fragments were searched again, about three times as hard and from another seed. In rev-vdW-DF2 that found a state over 0.1 eV lower (3% of a mean formation energy) in 6 of them, by at most 0.8 eV. The larger ones among them had had about 50 to 65 starts on PET-MAD, where later ones have 112."], "adsorption_energy_eV": {"reaction": "CH3CH(CH3)CH3(g) → CH3CH(CH3)CH3*", "rev-vdW-DF2": -0.48, "r²SCAN+rVV10": -0.58, "optB88-vdW": -0.55, "RPBE": 0.25, "range": "0.83 eV, 178% of their mean size (0.10 eV without RPBE)", "signs": "differ, but only by RPBE's"}, "formation_energy_eV": {"reaction": "4 CH4(g) → CH3CH(CH3)CH3* + 3 H2(g)", "rev-vdW-DF2": 1.41, "r²SCAN+rVV10": 1.58, "optB88-vdW": 1.35, "RPBE": 2.61, "range": "1.26 eV, 73% of their mean size (0.23 eV without RPBE)", "signs": "agree"}, "desorption": {"about": "Whole, by detailed balance with an ideal gas, assuming that every collision sticks with no barrier, on 15 sites a nm². It may react sooner. The adsorbate's atoms vibrate harmonically on a rigid slab, with imaginary modes and those under 50 cm⁻¹ raised to that, which understates the entropy of what is loosely bound.", "°C": [200, 300, 400], "rev-vdW-DF2_zero_point_change_on_adsorbing_eV": -0.03, "free_energy_of_adsorption_at_10_Pa_eV": {"rev-vdW-DF2": [0.61, 0.84, 1.06], "r²SCAN+rVV10": [0.52, 0.75, 0.97], "optB88-vdW": [0.55, 0.78, 1.0]}, "log10_rate_constant_per_s": {"rev-vdW-DF2": [10.6, 11.4, 11.9], "r²SCAN+rVV10": [9.6, 10.6, 11.2], "optB88-vdW": [9.9, 10.8, 11.4], "range": [1.0, 0.8, 0.7]}, "unbound_at_this_structure_or_too_weakly_bound_for_a_rate_in": ["RPBE"]}, "in_rev-vdW-DF2": {"bonded": "no bond to the slab", "bonds_to_the_slab_Å": "none, and the nearest contact is 2.11 Å", "own_bonds_Å": {"C1–C5": 1.52, "C5–H6": 1.15, "C5–C7": 1.52, "C5–C11": 1.52}, "bader_charge_e": -0.01, "bader_charges_e": {"C1": 0.02, "C5": 0.06, "C7": 0.01, "C11": 0.02}, "work_function_eV": {"clean": 5.22, "with_it": 4.78}, "largest_move_of_a_slab_atom_Å": 0.04, "wavenumbers_cm-1": "20 37 41 80 113 117 226 261 266 358 365 439 784 881 884 927 955 956 1129 1133 1155 1246 1246 1345 1346 1373 1418 1422 1425 1443 1446 1454 2303 2916 2917 2921 2978 2980 2982 2985 2986 2989", "structure_Å": "C1 0.00 0.00 3.47; H2 0.01 1.03 3.08; H3 0.05 0.06 4.57; H4 0.91 -0.51 3.13; C5 -1.25 -0.75 3.04; H6 -1.26 -0.73 1.89; C7 -1.23 -2.22 3.45; H8 -1.25 -2.31 4.55; H9 -0.31 -2.72 3.09; H10 -2.10 -2.76 3.04; C11 -2.53 -0.05 3.50; H12 -3.43 -0.57 3.13; H13 -2.57 0.99 3.14; H14 -2.58 -0.03 4.60"}, "run_times": ["a search for a fragment's poses with the learned potential PET-MAD (78 atoms): 270 s on 16 vCPUs (Intel Xeon).", "relaxations with a learned potential, and not DFT (78 atoms): 23 s on one shared H100.", "rev-vdW-DF2 relaxation of a slab, 5 runs (64 to 78 atoms): 18 to 943 s each on 16 vCPUs (AMD EPYC, Intel Xeon).", "rev-vdW-DF2 single point on a slab, with a search for lower electronic states, 3 runs (64 to 78 atoms): 13 to 197 s each on 16 vCPUs (AMD EPYC).", "r²SCAN+rVV10 single point on a slab, with a search for lower electronic states, 2 runs (64 to 78 atoms): 79 to 99 s each on 16 vCPUs (AMD EPYC).", "optB88-vdW single point on a slab, with a search for lower electronic states, 2 runs (64 to 78 atoms): 30 to 110 s each on 16 vCPUs (AMD EPYC, Intel Xeon).", "RPBE single point on a slab, with a search for lower electronic states, 2 runs (64 to 78 atoms): 19 to 22 s each on 16 vCPUs (AMD EPYC).", "rev-vdW-DF2 force constants of an adsorbate by finite differences in the DFT code, 3 runs (78 atoms): 413 to 2,171 s each on 16 vCPUs (AMD EPYC, Intel Xeon)."]}